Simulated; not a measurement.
{"formula": "HfTi4In5", "space_group": "P4/mmm", "property": "magnetocrystalline anisotropy and orbital moments", "method": {"name": "r²SCAN with spin–orbit coupling, in the projected form, by second variation, summed by tetrahedra", "program": "dft", "known_error": "On 20 ferromagnetic metals in our tests, given their measured structures and orders, it had the measured easy direction for 16 and the anisotropy constant within a factor of two for 10, but another order can reverse its sign. r²SCAN has no unique form for spins that can tilt. On 60 random magnets with small cells, in the DFT code but with smearing, older PAW data and coarser k-meshes, the spin–orbit part in its multicollinear form, which we trust less, differed from the projected form's by a median of 21%, and had the other sign for 6. In the projected form, second variation came within 10% of self-consistent runs for 56 of the 58 of those that had both."}, "notes": ["With so heavy an element, second variation can be a third off a self-consistent result.", "The anisotropy is for 0 K, and includes the dipolar energy. We haven't tested the orbital moments against measurements."], "caution": "The crystal's structure or ground state is in some doubt; see the notes after the results.", "structure": {"cell": {"a": 3.006, "c": 21.765}, "sites": [["Hf", "1a", 0, 0, 0], ["Ti", "2g", 0, 0, 0.2034], ["Ti", "2g", 0, 0, 0.4013], ["In", "1d", 0.5, 0.5, 0.5], ["In", "2h", 0.5, 0.5, 0.1054], ["In", "2h", 0.5, 0.5, 0.3025]], "relaxed_in": "r²SCAN", "starting_structure": "a calculated one from the Alexandria database"}, "values": {"anisotropy_constant_MJ_per_m3": 0.15, "anisotropy_energy_meV_per_magnetic_atom": 0.046, "easy_axis": "a", "hard_axis": "c", "direction_is_clear_of_the_k_point_error": true, "orbital_moments_μB": {"spins along a": {"Hf": -0.002, "Ti1": -0.025, "Ti2": -0.022}, "spins along b": {"Hf": -0.021, "Ti1": -0.037, "Ti2": -0.033}}}, "ground_state": {"method": "r²SCAN", "program": "dft", "energy_above_hull_meV_per_atom": 7, "magnetic_order": "antiferromagnetic"}, "notes_on_the_results": {"notes": ["In the calculated order, spins are opposed in half of the Ti1–Ti1 pairs at 3.01 Å and in half of the Ti2–Ti2 pairs at 3.01 Å. An element's sites are numbered as they come in the structure. The real crystal's pattern can be another.", "Spin–orbit coupling is added to the collinear state by second variation. In r²SCAN the spin moments within atomic spheres are Hf ±0.04, Ti1 ±0.91, Ti2 ±0.87 μB.", "The easiest direction is a. Spins along b cost 0.046 meV per magnetic atom more, and along c, the hardest, 0.052. The barrier between the first two is K = 0.151 MJ/m³, to within about 0.005 from the k-points and how they are summed. The order has less symmetry than the crystal, and this is for the domain whose spins are reversed by the shortest step along b and kept by that along a.", "In meV per magnetic atom, the energy along b less that along a is made of +0.0324 from spin–orbit coupling in second variation with smearing, +0.0015 from removing the smearing and +0.0123 from the dipolar fields between the atoms (without a sample's shape). Half the change in each element's spin–orbit energy is Hf +0.0233, Ti −0.0046, In +0.0143. That splits what two elements cause together equally between them, and would add up to the first part if second order were exact.", "Orbital moments are means over a site's atoms, projected on orthogonalised (Löwdin) atomic orbitals, in second variation, and positive where parallel to the atom's spin.", "The dipolar part is summed over the spin density of the run without spin–orbit coupling. It leaves out each atom's field on itself, taking an atom to be all the points that lie nearest to it. With touching spheres as the atoms, it would be +0.0129 meV per magnetic atom, in place of +0.0123.", "In its projected form, r²SCAN sees the spin density only along the direction that is being tested, so a tilt of the spins away from that direction has no exchange field.", "The finest k-mesh has 784 points. The directions' energies are summed on it by tetrahedra, which have no smearing but converge more slowly with the k-mesh. The density, the spin and orbital moments and the elements' shares have a Gaussian smearing of 0.1 eV. The PAW data and the cutoff, of 396 eV, are the defaults of the DFT code.", "The remaining notes are on the crystal's structure and ground state.", "Only some starts reach its moments, and DFT often gives such a metal moments that the real one lacks, so this one's may not be real.", "In its magnetic order, a distortion strains the crystal by up to 0.5%, which is averaged out in the structure that is given."]}, "run_times": {"this_property": ["r²SCAN single point (20 atoms, 98 k-points, spin-polarised): 34 s on 8 vCPUs (Intel Xeon).", "NumPy and SciPy, dipolar sum over the spin density: 8 s on 8 vCPUs (Intel Xeon).", "r²SCAN single point with force-theorem magnetic anisotropy, continued from the converged state, 2 runs (20 atoms, 98 k-points, spin-polarised): 1.8 min and 8.4 min (784-point k-mesh for the non-self-consistent bands) on 8 vCPUs (Intel Xeon).", "Together these used 87 vCPU-minutes."]}}